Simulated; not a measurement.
{"layers_of": "CHC", "formula": "C2H", "series": "Only the coverage changes.", "face": "C54-TiSi₂(131)", "about": "Part of a network of reactions for the thermal atomic layer deposition of TiSi2 on itself. The slab was cut from the crystal at rev-vdW-DF2's lattice (a = 4.805, b = 8.267, c = 8.541 Å), and is 7.5 Å thick, with its lowest 50% of atoms held and Si and Ti outermost. In rev-vdW-DF2 its surface energy is 10% above that of the lowest face that was tried, (111), at chemical potentials midway between those of the film's equilibria with its two neighbouring solids. In rev-vdW-DF2's tests of this slab with Cl, CO and an adatom, a finer k-mesh than the energies' moved an energy of adsorption by up to 0.01 eV (0.8%), a wider cell (where the site was the same) by 0.008 eV (0.5%), and more held layers by 0.01 eV (0.7%), where the percentages are of those energies' mean size. By rev-vdW-DF2's static energies this ending would take up more Si even at the film's Si-poor limit, so a lone fragment here binds to a face that would probably be partly covered. The film is taken to be this form of the crystal, though it may grow in another, or be amorphous.", "method": "Plane-wave PAW DFT in our DFT code. rev-vdW-DF2 made the structures and vibrations, from starts that learned potentials proposed, and r²SCAN+rVV10, optB88-vdW and RPBE are single points on those structures. optB88-vdW is close kin to rev-vdW-DF2, so their agreement shows little. RPBE has no dispersion, so it binds large fragments too weakly, to the slab and to each other. A star marks what is adsorbed. Energies are electronic, with no zero-point energy unless they say so. PET-MAD ran with D3 dispersion. The slab is Ti24Si48, with its lowest 36 atoms held, in a cell of 1.11 nm² by 25 Å, with a dipole correction. Its k-mesh is 2×2 shifted for structures and 3×3 shifted for energies, which are extrapolated from a Gaussian smearing of 0.2 eV. Each energy had a search for lower electronic states. rev-vdW-DF2's also tested for a magnet, and the other methods have spin only where it found one. Each layer is the lowest that was found with every copy whole and touching the slab, and with no atom of the slab over about 1.8 Å from its site. It has to repeat with the cell, so an order that doesn't fit is missed. Copies may not come within bonding distance, of about 1.25 single bonds, except by metal, Si or B atoms, or as bare P. Nothing here tests a layer against breaking up, or against a compound of the film.", "known_errors": ["Against 9 binding energies of H, O and small molecules on Ru, Rh and Ir, derived from measurements, the mean absolute error was 0.33 eV (29% of the mean size) in rev-vdW-DF2, 0.49 (43%) in r²SCAN+rVV10, 0.33 (29%) in optB88-vdW and 0.29 (25%) in RPBE. In rev-vdW-DF2, all of them were too strong. RPBE's error is mostly that of NH₃ and two alkanes, which it binds too weakly or not at all. In rev-vdW-DF2, 7 differences between them of over 0.2 eV (0.61 on average) were 25% off, and 100% had the right sign. So rev-vdW-DF2 missed our pass mark (0.2 eV and 25%, with differences under 50% off and 85% right in sign). Trends between faces are barely tested. No measured case had a halogen, a precursor or a large ligand, or was on Mo or a compound.", "Against the 7 densest layers seen in vacuum on Ru and Rh, the mean absolute error was 0.10 of a layer (17% of the mean size) in rev-vdW-DF2, 0.14 (23%) in r²SCAN+rVV10, 0.10 (17%) in optB88-vdW and 0.08 (14%) in RPBE. Ours end where one more molecule binds by under 30 kT, partly at assumed temperatures, and Cl's and Br's were 56% and 31% too dense in rev-vdW-DF2, though slow sticking may limit the measured ones. Against 2 measured falls of binding with coverage on Ru, the mean absolute error was 0.18 eV (41% of the mean size) in rev-vdW-DF2, 0.15 (34%) in r²SCAN+rVV10, 0.18 (40%) in optB88-vdW and 0.07 (16%) in RPBE. So rev-vdW-DF2 met our pass mark (20% in the layers, and 0.2 eV and 50% in the falls). No measured case was of a large ligand, or on Mo or a compound.", "For 42 random fragments and faces, a search twice as long from another seed differed by 0.010 eV a copy on average over 216 counts (4% of their mean change with coverage), and 0.24 at worst, where no atom of the slab had moved by over 0.8 Å. Where one had, it was 0.037 eV a copy on average over 69 counts (11% of their mean change with coverage), and 0.23 at worst.", "In 54 random cases with no spin in the narrower cells, VASP's r²SCAN+rVV10 gave the changes in a copy's mean energy with coverage within 0.011 eV of this program's on average (2.4% of their mean size), and 0.05 eV at worst."], "search": "At each count the learned potential PET-MAD began 64 to 96 relaxations, of ordered and random arrangements and of changes to the lowest. Another learned potential also ranked the lowest, with short anneals. DFT relaxed up to 5 of each count, and a lower one may exist.", "reaction": "2 CH4(g) → CHC* + 3.5 H2(g)", "how_to_read": "A further copy's energy is the mean for those added since the row before. Structures have z from the clean slab's highest atom. Distances between copies leave out H. Only the last listed copy vibrates, with everything else still, and it needn't be a typical one.", "clean_face_in_rev-vdW-DF2": {"sides_Å": [[11.3, 0.0], [-0.33, 9.78]], "repeats_of_its_smallest_cell": 3, "work_function_eV": 4.38, "highest_atoms_Å": "Si 7.23 2.15 -2.34; Si 3.25 8.67 -2.34; Si 10.89 5.41 -2.34; Ti 9.73 1.04 -2.31; Ti 5.75 7.56 -2.31; Ti 2.09 4.30 -2.31; Si 4.61 3.26 -2.24; Si 0.95 0.00 -2.24; Si 8.27 6.52 -2.24; Si 8.34 4.55 -0.61; Si 4.68 1.29 -0.61; Si 0.70 7.81 -0.61; Ti 10.79 3.55 -0.62; Ti 7.13 0.28 -0.62; Ti 3.15 6.81 -0.62; Si 1.98 2.47 -0.55; Si 9.29 8.99 -0.55; Si 5.63 5.73 -0.55; Si 11.26 1.05 -0.03; Si 7.28 7.57 -0.03; Si 3.62 4.31 -0.03; Ti 6.21 3.27 -0.07; Ti 2.55 0.00 -0.07; Ti 9.87 6.53 -0.07; Si 8.75 2.11 0.00; Si 4.76 8.63 0.00; Si 1.10 5.37 0.00"}, "layers": [{"copies": 1, "per_nm²": 0.9, "each_further_copy_eV": {"rev-vdW-DF2": 2.43, "r²SCAN+rVV10": 2.72, "optB88-vdW": 2.45, "RPBE": 3.16, "range": "0.73 eV, 27% of their mean size (0.29 eV without RPBE)", "signs": "agree"}, "in_rev-vdW-DF2": {"copies_by_their_bonds": {"C to 1 Si and 1 Ti; C to 2 Si and 1 Ti": 1}, "bonds_to_the_slab_Å": {"C–Si": "1.88 to 2.07", "C–Ti": "1.98 to 2.39"}, "mean_bader_charge_e": -2.16, "work_function_eV": 4.44, "largest_move_of_a_slab_atom_Å": 0.15, "the_last_copy's_wavenumbers_cm-1": "220 335 408 422 505 585 1030 1137 2860", "structure_Å": "C 6.98 5.02 0.68; C 7.75 6.19 0.99; H 8.31 6.23 1.94"}}, {"copies": 2, "per_nm²": 1.8, "each_further_copy_eV": {"rev-vdW-DF2": 2.42, "r²SCAN+rVV10": 2.7, "optB88-vdW": 2.43, "RPBE": 3.13, "range": "0.71 eV, 27% of their mean size (0.28 eV without RPBE)", "signs": "agree"}, "mean_of_all_copies_eV": {"rev-vdW-DF2": 2.43, "r²SCAN+rVV10": 2.71, "optB88-vdW": 2.44, "RPBE": 3.15}, "in_rev-vdW-DF2": {"copies_by_their_bonds": {"C to 1 Si and 2 Ti (×2)": 1, "C to 1 Si and 1 Ti; C to 2 Si and 1 Ti": 1}, "bonds_to_the_slab_Å": {"C–Si": "1.77 to 2.10", "C–Ti": "1.97 to 2.37"}, "to_the_nearest_other_copy_Å": "4.85", "mean_bader_charge_e": -2.05, "work_function_eV": 4.48, "largest_move_of_a_slab_atom_Å": 0.18, "the_last_copy_is_bonded": "C to 1 Si and 1 Ti; C to 2 Si and 1 Ti", "the_last_copy's_wavenumbers_cm-1": "227 296 405 421 496 587 1032 1125 2908", "structure_Å": "C 3.38 8.29 1.00; C 2.07 7.92 1.09; H 1.56 7.49 1.96; C 7.03 5.01 0.69; C 7.76 6.20 1.04; H 8.16 6.30 2.06"}}, {"copies": 3, "per_nm²": 2.7, "each_further_copy_eV": {"rev-vdW-DF2": 2.66, "r²SCAN+rVV10": 2.94, "optB88-vdW": 2.72, "RPBE": 3.49, "range": "0.83 eV, 28% of their mean size (0.28 eV without RPBE)", "signs": "agree"}, "mean_of_all_copies_eV": {"rev-vdW-DF2": 2.5, "r²SCAN+rVV10": 2.79, "optB88-vdW": 2.53, "RPBE": 3.26}, "in_rev-vdW-DF2": {"copies_by_their_bonds": {"C to 2 Si and 1 Ti (×2)": 3}, "bonds_to_the_slab_Å": {"C–Si": "1.87 to 2.42", "C–Ti": "1.98 to 2.42"}, "to_the_nearest_other_copy_Å": "3.55", "mean_bader_charge_e": -2.21, "work_function_eV": 4.53, "largest_move_of_a_slab_atom_Å": 0.17, "the_last_copy's_wavenumbers_cm-1": "234 381 416 431 517 595 1017 1123 2861", "structure_Å": "C 3.27 1.75 0.69; C 4.07 2.92 0.96; H 4.71 2.96 1.87; C -0.71 8.27 0.69; C 0.08 9.44 0.96; H 0.71 9.49 1.88; C 6.93 5.01 0.69; C 7.72 6.18 0.96; H 8.36 6.22 1.87"}}, {"copies": 5, "per_nm²": 4.5, "each_further_copy_eV": {"rev-vdW-DF2": 2.99, "r²SCAN+rVV10": 3.3, "optB88-vdW": 2.96, "RPBE": 3.68, "range": "0.72 eV, 22% of their mean size (0.34 eV without RPBE)", "signs": "agree"}, "mean_of_all_copies_eV": {"rev-vdW-DF2": 2.7, "r²SCAN+rVV10": 2.99, "optB88-vdW": 2.71, "RPBE": 3.43}, "in_rev-vdW-DF2": {"copies_by_their_bonds": {"C to 1 Si and 2 Ti; C to 2 Ti": 2, "C to 1 Si and 1 Ti; C to 2 Si and 1 Ti": 2, "C to 1 Si and 2 Ti (×2)": 1}, "bonds_to_the_slab_Å": {"C–Si": "1.77 to 2.10", "C–Ti": "2.00 to 2.54"}, "to_the_nearest_other_copy_Å": "2.88 to 3.38", "mean_bader_charge_e": -1.87, "work_function_eV": 4.33, "largest_move_of_a_slab_atom_Å": 0.2, "the_last_copy_is_bonded": "C to 1 Si and 2 Ti (×2)", "the_last_copy's_wavenumbers_cm-1": "273 325 403 491 544 720 1009 1332 3015", "structure_Å": "C 11.25 4.99 1.09; C 9.99 4.65 1.31; H 9.40 4.24 2.13; C 3.33 1.84 0.72; C 3.94 3.06 1.19; H 4.15 3.22 2.26; C 6.97 5.04 0.71; C 7.63 6.28 1.14; H 7.92 6.40 2.19; C 7.63 1.68 1.12; C 6.38 1.54 1.47; H 5.83 1.08 2.29; C 3.39 8.27 0.99; C 2.06 7.90 1.06; H 1.56 7.48 1.94"}}, {"copies": 6, "per_nm²": 5.4, "each_further_copy_eV": {"rev-vdW-DF2": 3.3, "r²SCAN+rVV10": 3.59, "optB88-vdW": 3.27, "RPBE": 4.02, "range": "0.75 eV, 21% of their mean size (0.32 eV without RPBE)", "signs": "agree"}, "mean_of_all_copies_eV": {"rev-vdW-DF2": 2.8, "r²SCAN+rVV10": 3.09, "optB88-vdW": 2.8, "RPBE": 3.53}, "in_rev-vdW-DF2": {"copies_by_their_bonds": {"C to 1 Si and 1 Ti; C to 2 Si and 1 Ti": 3, "C to 1 Si and 2 Ti; C to 2 Ti": 3}, "bonds_to_the_slab_Å": {"C–Si": "1.77 to 2.06", "C–Ti": "2.03 to 2.56"}, "to_the_nearest_other_copy_Å": "2.88", "mean_bader_charge_e": -1.83, "work_function_eV": 4.32, "largest_move_of_a_slab_atom_Å": 0.17, "the_last_copy_is_bonded": "C to 1 Si and 2 Ti; C to 2 Ti", "the_last_copy's_wavenumbers_cm-1": "173 271 325 435 531 684 828 1542 3106", "structure_Å": "C 6.94 5.04 0.72; C 7.57 6.28 1.15; H 7.86 6.42 2.20; C 3.28 1.78 0.72; C 3.91 3.02 1.15; H 4.21 3.16 2.20; C -0.70 8.30 0.72; C -0.07 9.54 1.15; H 0.22 9.68 2.20; C 7.63 1.66 1.13; C 6.36 1.53 1.45; H 5.79 1.05 2.25; C 3.64 8.18 1.13; C 2.37 8.05 1.45; H 1.81 7.56 2.25; C -0.02 4.92 1.13; C -1.29 4.79 1.45; H -1.85 4.31 2.25"}}, {"copies": 7, "per_nm²": 6.3, "mean_of_all_copies_eV": {"rev-vdW-DF2": 3.02, "r²SCAN+rVV10": 3.33, "optB88-vdW": 2.99, "RPBE": 3.72}, "in_rev-vdW-DF2": {"copies_by_their_bonds": {"C to 1 Si and 1 Ti; C to 2 Si and 1 Ti": 2, "C to 1 Si and 2 Ti; C to 2 Ti": 2, "C to 2 Si; C to 2 Si and 1 Ti": 1, "C to 1 Si and 2 Ti (×2)": 1, "C to 1 Si": 1}, "bonds_to_the_slab_Å": {"C–Si": "1.76 to 2.13", "C–Ti": "1.98 to 2.52"}, "to_the_nearest_other_copy_Å": "2.90 to 3.00", "mean_bader_charge_e": -1.71, "work_function_eV": 4.29, "largest_move_of_a_slab_atom_Å": 1.05, "the_last_copy_is_bonded": "C to 1 Si and 2 Ti; C to 2 Ti", "the_last_copy's_wavenumbers_cm-1": "177 283 339 433 521 689 824 1556 3100", "structure_Å": "C 7.09 5.09 0.72; C 7.63 6.33 1.18; H 7.82 6.50 2.25; C 3.16 1.69 0.81; C 2.94 3.05 1.16; H 2.13 3.23 1.89; C -0.70 8.27 0.70; C -0.03 9.50 1.09; H 0.33 9.62 2.12; C 7.48 1.72 1.04; C 6.14 1.48 1.16; H 5.62 1.03 2.02; C 3.68 8.21 1.09; C 2.43 7.99 1.41; H 1.87 7.54 2.23; C 4.30 5.29 2.57; C 4.48 5.78 3.67; H 4.64 6.22 4.64; C 0.05 4.92 1.09; C -1.21 4.81 1.47; H -1.73 4.34 2.30"}}, {"copies": 8, "per_nm²": 7.2, "mean_of_all_copies_eV": {"rev-vdW-DF2": 3.19, "r²SCAN+rVV10": 3.51, "optB88-vdW": 3.14, "RPBE": 3.88}, "in_rev-vdW-DF2": {"copies_by_their_bonds": {"C to 1 Si and 2 Ti; C to 2 Ti": 3, "C to 1 Si and 1 Ti; C to 2 Si and 1 Ti": 2, "C to 1 Si": 1, "C to 2 Si; C to 2 Si and 1 Ti": 1, "C to 1 Si and 1 Ti; C to 1 Ti": 1}, "bonds_to_the_slab_Å": {"C–Si": "1.77 to 2.20", "C–Ti": "2.02 to 2.58"}, "to_the_nearest_other_copy_Å": "2.67 to 3.10", "mean_bader_charge_e": -1.57, "work_function_eV": 3.96, "largest_move_of_a_slab_atom_Å": 1.5, "the_last_copy_is_bonded": "C to 1 Si and 1 Ti; C to 1 Ti", "the_last_copy's_wavenumbers_cm-1": "153 191 301 352 483 593 684 1842 3281", "structure_Å": "C 5.74 4.80 0.96; C 7.10 4.72 1.13; H 7.59 4.64 2.11; C -0.55 8.37 0.70; C 0.03 9.62 1.20; H 0.13 9.78 2.28; C 7.65 1.63 1.11; C 6.37 1.41 1.37; H 5.80 0.94 2.17; C 3.65 8.22 1.13; C 2.39 8.12 1.50; H 1.85 7.63 2.32; C 3.54 5.36 3.06; C 3.31 5.77 4.19; H 3.12 6.11 5.18; C 3.38 1.82 0.70; C 3.10 3.10 1.23; H 2.23 3.13 1.91; C 11.38 4.94 1.13; C 10.17 4.86 1.60; H 9.71 4.36 2.46; C 7.92 7.28 1.56; C 8.82 7.03 2.40; H 9.30 6.97 3.36"}}, {"copies": 9, "per_nm²": 8.1, "mean_of_all_copies_eV": {"rev-vdW-DF2": 3.27, "r²SCAN+rVV10": 3.61, "optB88-vdW": 3.2, "RPBE": 3.95}, "in_rev-vdW-DF2": {"copies_by_their_bonds": {"C to 1 Si and 2 Ti; C to 2 Ti": 3, "C to 1 Si and 1 Ti; C to 2 Si and 1 Ti": 3, "C to 1 Si": 2, "C to 1 Si and 1 Ti; C to 1 Ti": 1}, "bonds_to_the_slab_Å": {"C–Si": "1.76 to 1.98", "C–Ti": "2.12 to 2.60"}, "to_the_nearest_other_copy_Å": "2.60 to 3.08", "mean_bader_charge_e": -1.53, "work_function_eV": 3.93, "largest_move_of_a_slab_atom_Å": 1.46, "the_last_copy_is_bonded": "C to 1 Si", "the_last_copy's_wavenumbers_cm-1": "67 104 272 318 440 631 646 2035 3370", "structure_Å": "C 11.40 5.01 1.11; C 10.20 4.87 1.62; H 9.78 4.35 2.48; C -0.54 8.51 0.60; C 0.12 9.56 1.35; H 0.34 9.38 2.41; C 7.69 1.65 1.06; C 6.62 0.98 1.38; H 6.09 0.68 2.29; C 3.56 5.35 2.95; C 3.33 5.74 4.08; H 3.12 6.07 5.08; C 3.65 3.29 0.54; C 4.15 1.98 0.84; H 4.06 1.48 1.82; C 5.91 5.02 0.98; C 7.22 4.57 1.11; H 7.68 4.31 2.07; C 7.97 7.27 1.54; C 8.83 6.94 2.39; H 9.22 6.83 3.38; C 3.67 8.27 1.13; C 2.42 8.01 1.42; H 1.88 7.55 2.25; C 12.39 2.25 2.64; C 12.77 2.71 3.70; H 13.13 3.13 4.62"}}, {"copies": 10, "per_nm²": 9.0, "mean_of_all_copies_eV": {"rev-vdW-DF2": 3.41, "r²SCAN+rVV10": 3.75, "optB88-vdW": 3.34, "RPBE": 4.1}, "in_rev-vdW-DF2": {"copies_by_their_bonds": {"C to 1 Si": 3, "C to 1 Si and 2 Ti; C to 2 Ti": 3, "C to 1 Si and 1 Ti; C to 1 Ti": 1, "C to 2 Si and 1 Ti (×2)": 1, "C to 2 Si and 1 Ti; C to 2 Si and 2 Ti": 1, "C to 1 Si and 1 Ti; C to 2 Si and 1 Ti": 1}, "bonds_to_the_slab_Å": {"C–Si": "1.77 to 2.43", "C–Ti": "2.01 to 2.63"}, "to_the_nearest_other_copy_Å": "2.56 to 3.10", "mean_bader_charge_e": -1.47, "work_function_eV": 3.82, "largest_move_of_a_slab_atom_Å": 1.47, "the_last_copy_is_bonded": "C to 1 Si and 2 Ti; C to 2 Ti", "the_last_copy's_wavenumbers_cm-1": "205 304 330 437 546 682 807 1494 3132", "structure_Å": "C 9.64 0.92 2.06; C 9.72 0.50 3.21; H 9.83 0.14 4.21; C 11.34 4.98 1.15; C 10.31 4.22 1.47; H 9.76 4.06 2.39; C 3.64 8.32 1.12; C 2.42 7.87 1.33; H 1.78 7.62 2.17; C 8.02 7.15 1.53; C 8.91 6.67 2.28; H 9.23 6.41 3.29; C 11.74 9.53 0.55; C 10.73 8.51 0.66; H 10.48 8.21 1.70; C 1.35 1.96 2.55; C 1.83 2.28 3.63; H 2.26 2.57 4.56; C 3.58 5.28 2.95; C 3.27 5.61 4.09; H 3.01 5.89 5.09; C 3.71 3.29 0.50; C 4.16 1.95 0.76; H 4.09 1.45 1.73; C 5.95 5.03 0.97; C 7.25 4.53 1.06; H 7.72 4.23 2.00; C 7.49 1.85 0.80; C 6.52 1.10 1.27; H 6.05 0.82 2.21"}}, {"copies": 12, "per_nm²": 10.9, "mean_of_all_copies_eV": {"rev-vdW-DF2": 3.79, "r²SCAN+rVV10": 4.15, "optB88-vdW": 3.71, "RPBE": 4.49}, "in_rev-vdW-DF2": {"copies_by_their_bonds": {"C to 1 Si and 1 Ti; C to 2 Si and 1 Ti": 3, "C to 1 Si": 2, "C to 1 Ti": 2, "C to 1 Ti; C to 2 Ti": 2, "C to 1 Si; C to 1 Si and 1 Ti": 1, "C to 1 Ti; C to 2 Si and 2 Ti": 1, "C to 2 Si and 1 Ti; C to 3 Si and 2 Ti": 1}, "bonds_to_the_slab_Å": {"C–Si": "1.84 to 2.22", "C–Ti": "2.03 to 2.54"}, "to_the_nearest_other_copy_Å": "2.49 to 3.01", "mean_bader_charge_e": -1.32, "work_function_eV": 3.91, "largest_move_of_a_slab_atom_Å": 1.5, "the_last_copy_is_bonded": "C to 1 Si and 1 Ti; C to 2 Si and 1 Ti", "the_last_copy's_wavenumbers_cm-1": "295 370 461 529 622 694 1071 1349 3058", "structure_Å": "C 6.33 5.73 0.61; C 7.56 5.16 0.85; H 8.05 5.17 1.82; C 9.37 1.89 2.03; C 9.80 1.82 3.17; H 10.18 1.77 4.17; C 6.27 10.32 1.40; C 5.55 10.03 2.44; H 5.36 10.33 3.47; C 2.66 0.71 2.32; C 2.75 1.24 3.43; H 2.86 1.75 4.37; C 2.27 5.01 2.89; C 2.01 5.03 4.08; H 1.77 5.06 5.13; C 10.56 4.69 1.22; C 10.42 5.51 2.17; H 10.34 5.87 3.18; C 7.92 8.28 0.54; C 8.45 7.62 1.59; H 8.00 7.47 2.58; C 1.61 3.79 0.07; C 1.09 2.49 0.58; H 1.14 2.36 1.66; C 10.85 8.36 0.66; C 11.17 9.60 1.23; H 10.94 9.87 2.27; C 2.49 7.61 1.32; C 1.93 8.03 2.36; H 1.51 8.21 3.32; C 6.70 3.24 2.35; C 6.86 3.34 3.57; H 7.04 3.39 4.62; C 4.18 2.55 0.45; C 4.15 3.47 1.46; H 4.49 3.31 2.49"}}], "denser_layers": "With 13 copies PET-MAD's relaxations left no such layer: two copies came within bonding distance (31 starts); one of the slab's atoms left its site (1 start). DFT didn't try that count. So the last row is where the search ended, and a real layer may saturate before or after it.", "unevenness": "In rev-vdW-DF2 these counts lie above patches of a thinner and a denser layer: 8 (0.30 eV a cell). Either the copies gather into islands, or the denser layer rebuilds the face, or the cell or the search missed a lower arrangement.", "lower_structures": ["In rev-vdW-DF2, with 12 in the cell, a start in which two copies came within bonding distance ended 1.51 eV a cell lower, so that layer is at best metastable."], "whether_the_methods_agree_on_further_copies": {"margin_eV": 0.05, "on_each_member's_sign": {"agree": 5, "disagree": 0}, "on_each_pair's_order": {"agree": 9, "disagree": 0, "too_close_to_tell": 1}}, "doubts": ["Some of these results are doubtful; see the notes after them."], "notes_on_the_results": {"doubts": ["With 7, 8, 9, 10, 12 in the cell, atoms of the slab move by up to 1.5 Å, which the listed structures don't show. So those energies include a lifting of atoms or a rebuilding of the face, which wasn't searched for itself. They can lie several eV a cell above the lowest, so no further copy's energy is listed between such a row and the next."]}, "run_times": ["a search for a fragment's layers with the learned potential PET-MAD (117 atoms): 4,003 s on 16 vCPUs (Intel Xeon).", "anneals by molecular dynamics, and relaxations with a learned potential, and not DFT, 10 runs (75 to 108 atoms): 97 to 142 s each on one shared H100.", "relaxations with a learned potential, and not DFT, 10 runs (75 to 108 atoms): 1 to 3 s each on one shared H100.", "rev-vdW-DF2 relaxation of a slab in our DFT code, 43 runs (72 to 108 atoms): 31 to 576 s each on 16 vCPUs (AMD EPYC, Intel Xeon).", "rev-vdW-DF2 single point on a slab in our DFT code, with a search for lower electronic states, 12 runs (72 to 108 atoms): 14 to 990 s each on 16 vCPUs (AMD EPYC, Intel Xeon).", "r²SCAN+rVV10 single point on a slab in our DFT code, with a search for lower electronic states, 11 runs (72 to 108 atoms): 96 to 207 s each on 16 vCPUs (AMD EPYC, Intel Xeon).", "optB88-vdW single point on a slab in our DFT code, with a search for lower electronic states, 11 runs (72 to 108 atoms): 31 to 254 s each on 16 vCPUs (AMD EPYC, Intel Xeon).", "RPBE single point on a slab in our DFT code, with a search for lower electronic states, 11 runs (72 to 108 atoms): 27 to 60 s each on 16 vCPUs (AMD EPYC, Intel Xeon).", "rev-vdW-DF2 force constants of an adsorbate by finite differences in our DFT code, 10 runs (75 to 108 atoms): 207 to 1,250 s each on 16 vCPUs (AMD EPYC, Intel Xeon)."]}